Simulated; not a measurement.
{"formula": "Ni3Pd3S8", "space_group": "R-3m", "property": "plasma frequency and Fermi velocity", "method": {"name": "r²SCAN", "program": "The DFT code and BoltzTraP2 26.3.1", "known_error": "In our tests on 28 metals, its plasma frequencies missed the measured ones by 13% in the median and were mostly too high, most of all in the magnets Fe and FeSn, at 1.7 and 2.6 times the measured."}, "notes": ["BoltzTraP2 interpolated the bands from 111 irreducible k-points. The sums over the Fermi surface are at 300 K, without spin–orbit coupling. The plasma frequency is Drude's, unscreened. All electrons are taken to have one mean free path λ, which isn't calculated. Correlations that make electrons heavier are left out.", "These are the figures of the magnetic order that is given, and can change much with that order."], "caution": "The crystal's structure or ground state is in some doubt; see the notes after the results.", "values": {"plasma_frequency_eV": 2.71, "rms_fermi_velocity_1e5_m_per_s": 3.26, "resistivity_times_mean_free_path_1e-16_ohm_m2": 23.7, "lowest_plasma_frequency_eV": 2.65, "highest_plasma_frequency_eV": 2.83, "resistivity_times_mean_free_path_along_best_axis_1e-16_ohm_m2": 22.5, "resistivity_times_mean_free_path_along_worst_axis_1e-16_ohm_m2": 24.3, "spin_polarisation_of_current_percent": 38}, "structure": {"cell": {"a": 6.842, "c": 17.102}, "sites": [["Ni", "9d", 0.5, 0, 0.5], ["Pd", "3a", 0, 0, 0], ["Pd", "6c", 0, 0, 0.3727], ["S", "6c", 0, 0, 0.2361], ["S", "18h", 0.1519, 0.8481, 0.0918]], "relaxed_in": "r²SCAN", "starting_structure": "a calculated one from the Alexandria database"}, "ground_state": {"method": "r²SCAN", "program": "dft", "energy_above_hull_meV_per_atom": 69, "magnetic_order": "ferromagnetic", "kind_of_order_is_decided_in_this_method": false}, "notes_on_the_results": {"notes": ["The plasma frequency is 2.65 eV in the ab plane and 2.83 along c, with a root mean square of 2.71.", "The resistivity times λ is 24.3 × 10⁻¹⁶ Ω m² in the ab plane and 22.5 along c, with a harmonic mean of 23.7.", "The mean plasma frequency is 2.26 eV for the majority spin and 1.51 eV for the minority spin, which add in squares. In these sums the two spins have 0.33 and 0.11 states per eV and atom, with root-mean-square velocities of 3.13 and 3.59 × 10⁵ m/s. With one relaxation time, the current's spin polarisation is 38%, in favour of the majority spin.", "The remaining notes are on the crystal's structure and ground state.", "The magnetic order is undecided, since the lowest states are too close to rank with confidence. DFT often gives a metal weak moments that the real one lacks, so this one's may not be real."]}, "run_times": {"this_property": ["r²SCAN single point with band energies, 3 runs (14 atoms, 8×8×8 k-mesh, spin-polarised): from 25 s (bands at 44 k-points) to 54 s (bands at 320 k-points) on 16 vCPUs, summing to 1.8 min.", "BoltzTraP2, band interpolation and Boltzmann transport, 2 runs (14 atoms, 14 bands): 4 s (111 irreducible k-points) and 5 s (44 irreducible k-points) on 4 vCPUs (AMD EPYC).", "Together these used 29 vCPU-minutes."]}}